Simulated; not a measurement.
{"formula": "CuAl(SO4)2Cl·14H2O", "space_group": "P-1", "property": "relaxed structure and formation energy", "method": {"name": "r²SCAN+rVV10", "program": "dft", "known_error": "On molecular and organic crystals with hydrogen in our tests, none with a Hubbard U, it put 14 formation energies 0.1 eV per atom below their measured enthalpies, and made volumes 5% too small, on average. Its competing phases and elements may have used any of our builds. Put on one zero, their energies agreed within 0.13 meV per atom in nine of ten, but about one magnetic run in fifty ended in another state."}, "notes": ["The hull is built from a list of measured and predicted phases of these elements, in the same method. Most of those were relaxed by a learned potential and then loosely by DFT, which in a few left the potential's cell as it was.", "In our tests the cohesive energies of 22 transition metals missed by 0.4 eV per atom on average, and a compound carries its elements' errors in proportion.", "The formation energy leaves out zero-point energy, which matters with so much hydrogen.", "The cohesive energy is relative to free atoms, and not to free molecules.", "A label such as H1 counts that element's sites, in the structure's order.", "Our list of phases has no other structure of this formula, so none was compared.", "Without a U, the gap in r²SCAN+rVV10 of a compound with moments on an open d shell can be several times too narrow.", "r²SCAN+rVV10 can choose the wrong magnetic order, or give one to a crystal that really has none."], "caution": "Some of these results are doubtful; see the notes after them.", "values": {"formation_energy_eV_per_atom": -1.242, "energy_above_hull_meV_per_atom": 1, "cohesive_energy_eV_per_atom": 3.85, "band_gap_eV": 1.74, "gap_is_direct": false, "least_direct_gap_eV": 1.77, "density_g_per_cm3": 1.9, "volume_Å3_per_atom": 9.07, "magnetic_order": "ferromagnetic", "kind_of_order_is_decided_in_this_method": false, "net_moment_μB_per_formula_unit": 1.0, "dimensions_of_bonding": 0, "is_polar": false, "nearest_neighbours_Å": {"H–O": 0.97, "S–O": 1.48, "Al–O": 1.87, "Cu–O": 1.93, "H–Cl": 2.05}, "neighbours": {"Cu": "6 O (2 at 1.93, 2 at 1.94 and 2 at 2.43 Å) [CuO₆ octahedron, uneven bonds]", "Al": "6 O (2 at 1.87, 2 at 1.88 and 2 at 1.89 Å) [AlO₆ octahedron]", "H1, H4, H6, H7, H8, H9, H12, H13 and H14": "1 O at 0.99 to 1.00 Å, facing 1 O at 1.57 to 1.70 Å (O–H···O 165 to 179°)", "H2, H3 and H11": "1 O at 0.97 to 0.98 Å, facing 1 O at 1.79 to 1.99 Å (O–H···O 143 to 171°)", "H5 and H10": "1 O at 0.98 Å, facing 1 Cl at 2.05 to 2.15 Å (O–H···Cl 170 to 173°)", "S": "4 O (2 at 1.48 and 2 at 1.49 Å)", "Cl": "2 H at 2.05 Å (180° apart)", "O1, O2, O4 and O7": "1 S at 1.48 to 1.49 Å", "O3 and O8": "2 H at 0.98 to 0.99 Å (108 to 111° apart) and 1 Cu at 1.93 to 1.94 Å", "O5": "2 H at 0.98 Å (108° apart) and 1 Cu at 2.43 Å", "O6, O9 and O10": "2 H at 0.99 to 1.00 Å (108 to 111° apart) and 1 Al at 1.87 to 1.89 Å", "O11": "2 H at 0.97 and 0.99 Å (109° apart)"}, "lowest_mixture_of_other_formulas": [{"formula": "Al(SO4)Cl·7H2O", "space_group": "P2_1/c", "share_of_atoms": 0.509, "formation_energy_eV_per_atom": -1.358}, {"formula": "CuSO4·5H2O", "space_group": "P-1", "share_of_atoms": 0.382, "formation_energy_eV_per_atom": -1.142, "structure_is_from": "the Materials Project"}, {"formula": "H2O", "space_group": "R-3", "share_of_atoms": 0.109, "formation_energy_eV_per_atom": -1.067, "structure_is_from": "the Materials Project"}], "energy_above_that_mixture_meV_per_atom": 1}, "measured": ["Measured at an unlisted temperature: a = 6.260 Å, b = 6.282 Å, c = 13.192 Å, α = 82.46°, β = 88.15° and γ = 85.30° (Ginderow and Cesbron, Acta Crystallographica B, 1979; COD 9007631). The relaxed volume is 2.6% smaller. In the measured cell, the relaxed fractional coordinates put every atom but H within 0.14 Å of its measured place, and every H within 0.28 Å. A measured place of H is often rough, above all where it was found with X-rays, which hardly see H and put it too near the atom that it is bonded to.", "Measured: density 1.815 g/cm³ (aubertite, measured specific gravity).", "Measured: density 1.82 g/cm³ (aubertite).", "Measured: volume 9.32 Å³/atom (diffraction)."], "structure": {"cell": {"a": 6.173, "b": 6.253, "c": 13.076, "alpha": 82.81, "beta": 87.81, "gamma": 85.55}, "sites": [["Cu", "1a", 0, 0, 0], ["Al", "1f", 0.5, 0, 0.5], ["H", "2i", 0.0035, 0.3868, 0.9018], ["H", "2i", 0.041, 0.79, 0.8126], ["H", "2i", 0.0837, 1.0359, 0.7814], ["H", "2i", 0.1257, 0.1925, 0.4696], ["H", "2i", 0.2096, 0.3503, 0.9726], ["H", "2i", 0.1717, 0.1914, 0.5896], ["H", "2i", 0.2737, 0.7022, 0.5938], ["H", "2i", 0.3544, 0.9944, 0.106], ["H", "2i", 0.3508, 0.786, 0.367], ["H", "2i", 0.3628, 0.7861, 0.0426], ["H", "2i", 0.379, 0.2762, 0.1812], ["H", "2i", 0.3907, 0.8597, 0.821], ["H", "2i", 0.4197, 0.0148, 0.3071], ["H", "2i", 0.4685, 0.3763, 0.3984], ["S", "2i", 0.0702, 0.5121, 0.3062], ["Cl", "1e", 0.5, 0.5, 0], ["O", "2i", 0.0204, 0.6667, 0.6234], ["O", "2i", 0.077, 0.2898, 0.6961], ["O", "2i", 0.0676, 0.2982, 0.9623], ["O", "2i", 0.0973, 0.4462, 0.201], ["O", "2i", 0.1208, 0.9087, 0.8307], ["O", "2i", 0.2164, 0.1228, 0.5271], ["O", "2i", 0.2862, 0.5514, 0.3435], ["O", "2i", 0.2897, 0.9282, 0.0507], ["O", "2i", 0.3999, 0.9293, 0.3764], ["O", "2i", 0.4228, 0.7322, 0.5679], ["O", "2i", 0.451, 0.1317, 0.1945]], "relaxed_in": "r²SCAN+rVV10", "before_relaxation": {"source": "a measured one from the Crystallography Open Database", "space_group": "P-1", "cell": {"a": 6.26, "b": 6.282, "c": 13.192, "alpha": 82.46, "beta": 88.15, "gamma": 85.3}, "sites": [["Cu", "1a", 0, 0, 0], ["Al", "1f", 0.5, 0, 0.5], ["H", "2i", 0.004, 0.411, 0.907], ["H", "2i", 0.035, 0.799, 0.816], ["H", "2i", 0.081, 0.992, 0.786], ["H", "2i", 0.143, 0.198, 0.47], ["H", "2i", 0.192, 0.341, 0.969], ["H", "2i", 0.201, 0.175, 0.579], ["H", "2i", 0.285, 0.704, 0.59], ["H", "2i", 0.357, 0.996, 0.114], ["H", "2i", 0.362, 0.787, 0.372], ["H", "2i", 0.37, 0.799, 0.043], ["H", "2i", 0.392, 0.243, 0.194], ["H", "2i", 0.4, 0.86, 0.82], ["H", "2i", 0.406, 0.008, 0.325], ["H", "2i", 0.49, 0.355, 0.405], ["S", "2i", 0.0647, 0.5162, 0.3105], ["Cl", "1e", 0.5, 0.5, 0], ["O", "2i", 0.026, 0.6586, 0.6201], ["O", "2i", 0.0755, 0.2847, 0.6926], ["O", "2i", 0.0817, 0.2929, 0.9557], ["O", "2i", 0.0883, 0.4505, 0.2078], ["O", "2i", 0.1135, 0.9085, 0.8358], ["O", "2i", 0.2217, 0.1241, 0.5246], ["O", "2i", 0.2769, 0.5503, 0.3473], ["O", "2i", 0.2818, 0.9148, 0.0581], ["O", "2i", 0.4043, 0.9235, 0.3779], ["O", "2i", 0.424, 0.7371, 0.571], ["O", "2i", 0.4479, 0.1357, 0.1958]]}}, "notes_on_the_results": {"notes": ["DFT reaches this structure both by itself and after a learned potential has taken the relaxation's first steps. No distortion of lower symmetry was looked for, except any that an order of spins or orbitals brings, so the crystal may be unstable against one.", "Another state ties with parallel spins, which are shown by convention.", "The lowest orders that were compared lie within 1 meV per magnetic atom of each other, so in this method the crystal would order only below about 10 K, if at all, unless other pairs of spins couple more strongly.", "The strongest bonds, judged by their lengths, form separate groups or atoms of several kinds, and the shortest contact between those is H–O at 1.57 Å. Between atoms other than H it is O–O at 2.57 Å.", "The formation energy is relative to fcc Cu, fcc Al, H₂ molecules, orthorhombic S₈, Cl₂ molecules and O₂ molecules.", "The relaxed crystal is itself among the listed phases, one from the Materials Project, and the Materials Project or the COD lists a sample in its space group.", "The magnetic order is undecided, since the lowest states are too close to rank with confidence.", "The gap depends on the order: in r²SCAN+rVV10 and on the same k-points, another state, with opposed spins and no net moment, has a gap that is 0.06 eV wider.", "The band gap is indirect, from the zone-boundary point k = (0, 0.5, 0) to Γ. Both edges of the gap belong to the minority spin. The least direct gap within one spin lies at the zone-boundary point k = (0, 0, 0.5). Here k is in the reciprocal axes of the conventional cell."]}, "run_times": {"relaxation_and_ground_state": ["The learned potential PET-MAD, first guess at the structure, which DFT may not use (55 atoms): 49 s on 4 vCPUs (AMD EPYC).", "r²SCAN+rVV10 single point, 16 runs: from 7 s (55 atoms, 16 k-points, light settings) to 18 s (110 atoms, 12 k-points, spin-polarised, light settings) on 16 vCPUs (AMD EPYC), summing to 3.5 min.", "r²SCAN+rVV10 relaxation, 5 runs (spin-polarised): from 22 s (55 atoms, 16 k-points, 7 steps) to 68 s (110 atoms, 48 k-points, 2 steps) on 16 vCPUs (AMD EPYC), summing to 3.8 min.", "r²SCAN+rVV10 single point with band energies, 2 runs (55 atoms, 96 k-points, spin-polarised): 55 s (bands at 21 k-points) and 78 s (bands at 69 k-points) on 16 vCPUs (AMD EPYC).", "Together these used 2.6 vCPU-hours."]}}